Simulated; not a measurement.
{"formula": "Ba2TeSe2", "space_group": "I4/mmm", "property": "Seebeck coefficient against doping and temperature", "of": {"carriers": "electrons"}, "method": {"name": "Boltzmann equation at a constant relaxation time, on HSE06's bands with spin–orbit coupling, as our own script fitted them to its levels and r²SCAN's", "program": "The DFT code and BoltzTraP2 26.3.1", "known_error": "In our only tests with gaps over 1 eV in r²SCAN, on three oxides and TiCoSb, whose gaps reach 2.2 eV, it fell short of all 14 measured coefficients, typically by a third. Our checks add no k-points between the lines that a note describes, so a value can occasionally be off by several times what they show, above all where many bands cross near an edge, as in a supercell."}, "notes": ["Each mass is that of one parabolic band with as many electrons and the same conductivity or Seebeck coefficient.", "The values without an axis are for grains of all orientations side by side.", "While one sign of carrier conducts, the coefficient depends on how the relaxation time changes with energy, and not on its length. The second set of values has scattering in proportion to the density of states, which in doped crystals missed measurements by more, nearly always falling short, and sometimes had the wrong sign.", "Doping only moves the Fermi level in the static crystal's bands, which is crude at 10²¹ per cm³. Phonon drag and polarons are left out, and whether the crystal can be so doped or so heated isn't calculated.", "The remaining notes are on the crystal's structure and ground state.", "The gap in r²SCAN+rVV10 is typically 20 to 30% too narrow, by our tests."], "caution": "Some of these results are doubtful; see the notes after them.", "structure": {"cell": {"a": 4.527, "c": 16.624}, "sites": [["Ba", "4e", 0, 0, 0.3676], ["Te", "2a", 0, 0, 0], ["Se", "4e", 0, 0, 0.1709]], "relaxed_in": "r²SCAN+rVV10", "starting_structure": "a calculated one from the Alexandria database"}, "values": {"net_doping_per_cm3": [1e+18, 1e+19, 1e+20, 1e+21], "seebeck_coefficient_microvolt_per_K": {"300 K": [-491, -296, -124, -36], "600 K": [-588, -390, -203, -73], "900 K": [-649, -451, -260, -112]}, "seebeck_coefficient_with_scattering_by_density_of_states_microvolt_per_K": {"300 K": [-436, -243, null, -12], "600 K": [-528, -331, -148, -25], "900 K": [-582, -384, -194, -45]}, "seebeck_coefficient_by_axis_microvolt_per_K": {"a": {"300 K": [null, null, null, -37], "600 K": [null, null, -208, -72], "900 K": [-653, -455, -262, -106]}, "c": {"300 K": [-481, -287, -121, -35], "600 K": [-582, -385, -200, -73], "900 K": [-647, -449, -258, -116]}}, "conductivity_over_relaxation_time_1e18_per_ohm_m_s": {"300 K": [null, null, 5.7, 45], "600 K": [0.056, 0.56, 5.4, 44], "900 K": [0.051, 0.51, 5.0, 42]}, "conductivity_over_relaxation_time_by_axis_1e18_per_ohm_m_s": {"a": {"300 K": [null, null, null, 29], "600 K": [null, null, 3.3, 28], "900 K": [0.031, 0.31, 3.1, 26]}, "c": {"300 K": [0.12, 1.1, 10, 78], "600 K": [0.1, 1.0, 9.6, 76], "900 K": [0.091, 0.91, 8.8, 73]}}, "undoped_seebeck_coefficient_microvolt_per_K": {"900 K": -278}, "undoped_seebeck_coefficient_with_scattering_by_density_of_states_microvolt_per_K": {"900 K": -596}, "undoped_seebeck_coefficient_by_axis_microvolt_per_K": {"a": {"900 K": null}, "c": {"900 K": -658}}, "undoped_conductivity_over_relaxation_time_1e18_per_ohm_m_s": {"900 K": 9.5e-05}, "undoped_conductivity_over_relaxation_time_by_axis_1e18_per_ohm_m_s": {"a": {"900 K": 7.4e-05}, "c": {"900 K": 0.00014}}, "undoped_carriers_of_each_sign_per_cm3": {"900 K": 1200000000000000.0}, "fermi_level_above_the_conduction_band_bottom_eV": {"300 K": [-0.08, -0.02, 0.07, 0.31], "600 K": [-0.22, -0.1, 0.04, 0.29], "900 K": [-0.39, -0.21, -0.01, 0.27]}, "conductivity_mass_in_electron_masses": {"300 K": [null, null, 0.49, 0.62], "600 K": [0.51, 0.51, 0.52, 0.64], "900 K": [0.55, 0.55, 0.56, 0.67]}, "seebeck_mass_in_electron_masses": {"300 K": [0.98, 0.99, 1.0, 1.2], "600 K": [1.0, 1.0, 1.1, 1.3], "900 K": [1.1, 1.1, 1.1, 1.4]}, "highest_power_factor_over_relaxation_time_1e10_W_per_m_K2_s": {"300 K": null, "600 K": 25, "900 K": 52}, "doping_at_that_power_factor_per_cm3": {"300 K": null, "600 K": 3e+20, "900 K": 1e+21}, "seebeck_coefficient_at_that_power_factor_microvolt_per_K": {"300 K": null, "600 K": -128, "900 K": -112}, "gap_of_these_bands_eV": 1.86}, "ground_state": {"method": "r²SCAN+rVV10", "program": "dft", "energy_above_hull_meV_per_atom": 30, "magnetic_order": "none"}, "notes_on_the_results": {"notes": ["The bands are r²SCAN's, corrected by a fit to HSE06's own levels at 54 k-points. Near the edges the fit misses a point that is left out of it by about 4 meV, on average.", "The bands have a gap of 1.86 eV, against a gap of 1.44 eV in r²SCAN with spin–orbit coupling.", "Within 0.3 eV of their bottom, the conduction bands have minima at the zone-boundary point k = (0, 0, 1) (one valley) and at the zone-boundary point k = (0, 0, 1) (one valley, 0.02 eV higher). Here k is in the reciprocal axes of the conventional cell. Valleys with a barrier of under 15 meV between them count as one. Where two bands cross, the interpolation can make the crossing look like a valley.", "The sums count the calculated bands' states within 1.2 eV of the band edges, with BoltzTraP2's limit on the Fermi function's argument (fd._FD_XMAX) set to 60. For the second set, our script finds the mean squared velocity at each energy in bins of 0.005 meV, on up to eight randomly shifted k-meshes.", "BoltzTraP2 interpolated the bands from 525 k-points that symmetry leaves distinct, and misses further points near the edges by about 2 meV. The crystal's lattice planes lie up to 8.3 Å apart, so each k-point near a band edge was put on a line of 12 across the zone, at right angles to those planes. As a check, the sums were repeated with lines of half as many, and with a Fourier series that is smoother from one line to the next, each time with other random shifts. That changes the given tables of Seebeck coefficients and conductivities by 5% or less, with a coefficient's size taken as at least 86 μV/K and at most 500. Any that it changes by over 5%, or doesn't give, is null, as is an axis's coefficient wherever its conductivity is. So is any mass or power factor that rests on one, or itself changes by over 10%, or whose best doping isn't settled.", "The undoped values hang on the gap, and the coefficient above all on the assumption that electrons and holes have the same relaxation time. At 900 K they hold only for a perfect crystal, since a real one's defects can outnumber so few carriers. At 300 and 600 K so few carriers cross the gap that they aren't given.", "The highest power factor is sought among the dopings of 10¹⁷ to 10²¹ per cm³ that give the coefficient the carriers' own sign, and leave the Fermi level within 0.5 eV of the gap. At 900 K it is still rising at one of those limits."]}, "run_times": {"this_property": ["r²SCAN single point, 2 runs (5 atoms): 6 s (75 k-points) and 6 s (243 k-points) on 4 vCPUs (AMD EPYC).", "r²SCAN single point with band energies, 3 runs (5 atoms, 75 k-points): from 7 s (bands at 16 k-points) to 11 s (bands at 56 k-points) on 4 vCPUs (AMD EPYC), summing to 25 s.", "r²SCAN+SOC single point with band energies, 4 runs (5 atoms, 75 k-points): from 12 s (bands at 23 k-points) to 21 s (bands at 30 k-points) on 4 vCPUs (AMD EPYC), summing to 59 s.", "r²SCAN+SOC single point with band energies, 2 runs (5 atoms, 75 k-points): 18 s (bands at 139 k-points) and 20 s (bands at 121 k-points) on 16 vCPUs (AMD EPYC).", "Gaussian-process model of a hybrid's correction to the bands, 3 runs: 1 to 2 s each on 4 vCPUs (Intel Xeon), summing to 4 s.", "HSE06+SOC single point with band energies, 2 runs (5 atoms, 32 k-points, light settings): 47 s (bands at 20 k-points) and 58 s (bands at 26 k-points) on 16 vCPUs (AMD EPYC).", "r²SCAN+SOC single point with band energies, 2 runs (5 atoms, 75 k-points): 15 s (bands at 138 k-points) and 15 s (bands at 137 k-points) on 16 vCPUs (Intel Xeon).", "BoltzTraP2, band interpolation and Boltzmann transport, 3 runs (5 atoms, 7 bands): from 11 s to 14 s (both of those: 525 irreducible k-points) on 4 vCPUs (AMD EPYC), summing to 37 s.", "BoltzTraP2, band interpolation and search for valleys (5 atoms, 7 bands, 256 irreducible k-points): 3 s on 4 vCPUs (AMD EPYC).", "Together these used 55 vCPU-minutes."]}}